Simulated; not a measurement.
{"series": "Pt on Nb's site in different crystals", "what_changes": "the host, in order of its band gap", "about": "These values are gathered from the members' own records, and the series may have further members that aren't given here. A pair of members is compared in the methods that have both. The methods disagree on it if two put it in opposite orders, each by more than any stated margin, and it's otherwise too close to tell if one is within that margin. Signs are counted likewise. A percentage is null where the mean size is within the margin. Agreement between methods doesn't show that they're right.", "quantities": [{"quantity": "the donor level, at which it stops being positive, in eV below the conduction-band bottom", "methods_and_checks": ["Each member is one guest atom in a supercell at one k-point, corrected for the cell's size, and usually by a larger cell in r²SCAN, which in narrow gaps has four. With VASP its structures were searched for in PBEsol and relaxed in r²SCAN, with rVV10 where that is named. The hybrids HSE06 and DD-RSH-CAM, in our DFT code, start mainly from those and from each other's, and r²SCAN's levels are set against HSE06's band edges, so the three aren't independent. Spin–orbit coupling is left out. Where an element has several sites, members may be on different ones. A value that isn't settled is left out, and the members' own records have further doubts. On 104 measured levels r²SCAN was 14% of the gap off on average, which passed our mark. It missed on 3d metals on a site and in Ge. On 105 measured levels HSE06 was 13% of the gap off on average, which passed our mark. It missed on 3d metals on a site, on interstitials and in Ge. On 98 measured levels DD-RSH-CAM was 16% of the gap off on average, which passed our mark. It missed on 3d metals on a site, on interstitials, in Ge, on single acceptors, on interstitial hydrogen and on 3d metals. The tests of the method as it's run here weren't blind: the calculation, and our rules for which values count, were refined after results on those cases had been seen, though nothing was fitted to them. In earlier blind tests against measurement, all three passed our mark on hydrogen and missed it on single donors, and r²SCAN passed it on 3d metals and missed it on single acceptors. A level in the gap is never negative, so the tally of signs says nothing here."], "members": [{"member": "Nb2O5 (C2/c)", "note": "It is (+2/0) in DD-RSH-CAM.", "r²SCAN": 2.76, "HSE06": 3.2, "DD-RSH-CAM": 3.18}, {"member": "LiNbO3 (R3c)", "note": "It isn't settled in HSE06 and DD-RSH-CAM.", "r²SCAN": 3.38}]}, {"quantity": "the acceptor level, at which it turns negative, in eV above the valence-band top", "methods_and_checks": ["Each member is one guest atom in a supercell at one k-point, corrected for the cell's size, and usually by a larger cell in r²SCAN, which in narrow gaps has four. With VASP its structures were searched for in PBEsol and relaxed in r²SCAN, with rVV10 where that is named. The hybrids HSE06 and DD-RSH-CAM, in our DFT code, start mainly from those and from each other's, and r²SCAN's levels are set against HSE06's band edges, so the three aren't independent. Spin–orbit coupling is left out. Where an element has several sites, members may be on different ones. A value that isn't settled is left out, and the members' own records have further doubts. On 104 measured levels r²SCAN was 14% of the gap off on average, which passed our mark. It missed on 3d metals on a site and in Ge. On 105 measured levels HSE06 was 13% of the gap off on average, which passed our mark. It missed on 3d metals on a site, on interstitials and in Ge. On 98 measured levels DD-RSH-CAM was 16% of the gap off on average, which passed our mark. It missed on 3d metals on a site, on interstitials, in Ge, on single acceptors, on interstitial hydrogen and on 3d metals. The tests of the method as it's run here weren't blind: the calculation, and our rules for which values count, were refined after results on those cases had been seen, though nothing was fitted to them. In earlier blind tests against measurement, all three passed our mark on hydrogen and missed it on single donors, and r²SCAN passed it on 3d metals and missed it on single acceptors. A level in the gap is never negative, so the tally of signs says nothing here."], "members": [{"member": "Nb2O5 (C2/c)", "r²SCAN": 1.61, "HSE06": 1.49, "DD-RSH-CAM": 2.24}, {"member": "LiNbO3 (R3c)", "note": "It isn't settled in HSE06 and DD-RSH-CAM.", "r²SCAN": 1.9}]}, {"quantity": "formation energy from the elements at 0 K, with the Fermi level in mid-gap, in eV", "methods_and_checks": ["The guest comes from its element at 0 K, and any atom that it replaces returns to its own, so no compound limits their chemical potentials. The Fermi level is in the middle of HSE06's gap, and each method has its own lowest charge there. The elements have r²SCAN's structures and magnetic orders in each method, but for weak moments and moves worth under 0.05 eV, and any change that r²SCAN found in a larger supercell is added in each. Unless it's noted otherwise, the r²SCAN and rev-vdW-DF2 values are VASP's, shifted by our DFT code's difference from it on single points in r²SCAN. The HSE06 value comes from the same code and supercells as its levels, with no dispersion forces. The rev-vdW-DF2 value comes from single points in VASP on r²SCAN's structures and spins, at each charge within 0.5 eV of the lowest in r²SCAN. HSE06's and rev-vdW-DF2's formation energies haven't been checked against measurements."], "members": [{"member": "Nb2O5 (C2/c)", "note": "HSE06's value rests on elemental Nb and Pt, and a hybrid is poorly suited to a metal with partly filled d bands. The shift of VASP's values is 0.49 eV upwards.", "r²SCAN": 9.07, "HSE06": 9.02, "rev-vdW-DF2": 8.68}, {"member": "LiNbO3 (R3c)", "note": "The shift of VASP's values is 0.49 eV upwards.", "r²SCAN": 9.05, "rev-vdW-DF2": 8.68}], "agreement": {"margin": 0.1, "all methods": {"on_each_member's_sign": {"agree": 2, "disagree": 0}, "on_each_pair's_order": {"agree": 0, "disagree": 0, "too_close_to_tell": 1}}, "rev-vdW-DF2 against r²SCAN": {"on_each_member's_sign": {"agree": 2, "disagree": 0}, "on_each_pair's_order": {"agree": 0, "disagree": 0, "too_close_to_tell": 1}, "mean_difference": -0.38, "mean_absolute_difference_as_percent_of_the_mean_size": 4.2, "mean_absolute_difference_in_changes_between_members_as_percent_of_their_mean_size": null}}}]}